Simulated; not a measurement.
{"subject": "Diffusion of one Al adatom on Mg(0001)", "series": ["Adatoms on Mg(0001), in which the adatom changes", "Al adatoms on metals' close-packed faces, in which the substrate's metal changes"], "substrate": "The cell has Mg₆₄ and one adatom, in 12.71 × 12.71 Å at 60°, and is 23.2 Å high. It was cut from the hcp crystal (a = 3.177 Å in r²SCAN+rVV10, and r²SCAN+rVV10's c/a of 1.618), with close-packed rows along x, and its lowest 32 atoms are held. The clean slab was relaxed in each semilocal method, also from one random shake, which found nothing lower by over 0.02 eV. No other reconstruction was tried, whatever the real face does.", "method": {"r²SCAN+rVV10": "Plane-wave PAW in the DFT code, with a cutoff of 450 eV (the middle of a smooth one), 3 × 3 k-points centred on Γ, Gaussian smearing of 0.15 eV extrapolated to zero, and a dipole correction. Sites and saddles were run without spin, unless a test of each found a lower magnetic state. Each site and saddle is converged to 0.03 eV/Å on DFT's own forces, and each saddle's DFT curvature along its path is negative or nearly zero, unless a doubt says otherwise. Forces had an SCF tolerance of 1e-6 eV an atom, which is looser than the default. Each energy had the default, and the program's search for lower electronic states.", "PBEsol": "Converged in the same way at its own lattice constant (-0.0%), with a cutoff of 420 eV. r²SCAN+rVV10's points didn't give its barriers, so it had a search of its own, from those paths.", "RPBE": "Converged in the same way at its own lattice constant (+1.7%), with a cutoff of 420 eV. r²SCAN+rVV10's points didn't give its barriers, so it had a search of its own, from those paths.", "search": "The learned potential PET-MAD-S v1.6.0, corrected to this case's 15 r²SCAN+rVV10 points, proposed the structures. From 6 unlike places it found 3 sites and traced 2 paths between sites, and 6 exchanges with one surface atom, of which DFT followed the lowest if it came within about 0.6 eV of the hops. Every energy here is DFT's, but which sites a saddle joins, and the stability of each point in other directions, rest on that corrected potential. An exchange that DFT didn't follow can still end far below the adatom's lowest site.", "left_out": "The energies have no zero-point or thermal part, and no spin–orbit coupling. The cell is neutral, and the surface has no defects but those named."}, "known_errors": ["Against 87 measured barriers on flat faces, mostly of metals, r²SCAN+rVV10's median error is 26% (0.08 eV), more often too high than too low, which misses our mark of 20%. Between cases that share an adatom or a substrate and differ by over 0.1 eV, it has the right order in 169 of 186 pairs, with a mean error of 47% of the mean difference. The measurements have errors too, and those of different laboratories sometimes differ severalfold. On the 67 that all three have, the median errors are 25% in r²SCAN+rVV10, 26% in PBEsol and 19% in RPBE.", "Against 26 measured adsorption energies of metal atoms, nearly all on metals, r²SCAN+rVV10's median error is 26% (0.53 eV; always guessing the measured median gives 15%), and it binds too strongly in 21. That misses our mark of 10%.", "A harder search from other starts, begun on another potential, was made for 24 random cases of this sort. It changed none of 31 barriers by over 0.03 eV, and 2 more had a value in only one of the searches. Rearranged structures are only met by chance, and it met one over 0.1 eV below the usual search's lowest in 1 of those cases. In one its lowest site was 1.6 eV (20%) higher.", "In 15 random cases on flat metals, two more layers with a finer k-mesh and more vacuum changed barriers by a mean of 0.01 eV (2% of their mean size) and at most 0.03 eV, and adsorption energies by a mean of 0.04 eV (1% or less of their mean size) and at most 0.14 eV. In 1 case the larger cell gave no barrier. In one more the two cells' lowest sites were unlike structures, 2.8 eV apart.", "In 11 random cases on flat metals, a wider cell changed barriers by a mean of 0.01 eV (3% of their mean size) and at most 0.07 eV, and adsorption energies by a mean of 0.04 eV (1% of their mean size) and at most 0.11 eV. In one more the two cells' lowest sites were unlike structures, 1.1 eV apart."], "meanings": "An adsorption energy is from the clean slab and the free atom, and is negative where the atom binds. A barrier for hopping is the highest saddle on the lowest route that was found from the adatom's lowest site to a copy of it, less that site's energy. A structure counts as rearranged, and not as a site, if an atom of the slab has left its place, or if the adatom lies over 2 Å below where it would touch the slab from above (by covalent radii). In an exchange the adatom takes a surface atom's place, and that atom becomes the adatom. Its barrier also counts from the lowest site.", "energies_eV": {"barrier for hopping, in the easiest direction": {"r²SCAN+rVV10": 0.02, "PBEsol": 0.016, "RPBE": 0.009}, "barrier for exchange with a surface atom": {"PBEsol": 0.485, "RPBE": 0.463}, "adsorption energy": {"r²SCAN+rVV10": -2.151, "PBEsol": -2.298, "RPBE": -1.862}}, "agreement_between_methods": ["The barrier for hopping spans 0.011 eV among these 3 methods, or 73% of their mean size.", "The adsorption energy spans 0.436 eV among these 3 methods, or 21% of their mean size.", "Of the easiest hop and exchange, the easiest hop is lower in PBEsol and RPBE.", "They agree on the sign of each energy that more than one of them gives."], "rates_per_second": {"about": "At 25, 100, 250 and 400 °C, for crossing one copy of that saddle from the site that its barrier counts from, by transition-state theory with no tunnelling or recrossing. Every method takes r²SCAN+rVV10's prefactors, which treat the adatom alone, on a held slab, as a quantum harmonic oscillator. The prefactors haven't been checked against measurements, and an error of 0.1 eV in a barrier changes a rate 49-fold at 25 °C and 5.6-fold at 400 °C.", "hopping, in the easiest direction": {"prefactor": "2.4e12, 2.4e12, 2.4e12, 2.4e12 (from vibrations of 2.6, 2.6 and 4.5 THz at the site, and 2.9 and 4.5 THz across the saddle)", "note": "The barrier is under 3 kT from 25 °C in r²SCAN+rVV10, PBEsol and RPBE. The motion is then no longer by separate hops, and the rate is only a scale.", "r²SCAN+rVV10": "1.1e12, 1.3e12, 1.5e12, 1.7e12", "PBEsol": "1.3e12, 1.5e12, 1.7e12, 1.8e12", "RPBE": "1.7e12, 1.8e12, 2.0e12, 2.0e12", "fastest_over_slowest": "1.5, 1.4, 1.3, 1.2"}, "exchange with a surface atom": {"prefactor": "2.4e12, 2.4e12, 2.4e12, 2.4e12 (assumed to be that for hopping in the easiest direction, so these rates may be tenfold off or more)", "PBEsol": "1.5e4, 6.7e5, 5.1e7, 5.6e8", "RPBE": "3.6e4, 1.3e6, 8.3e7, 8.2e8", "fastest_over_slowest": "2.4, 2, 1.6, 1.5"}}, "routes_in_r²SCAN+rVV10": {"barrier for hopping, in the easiest direction": "Routes of this height span the whole plane. On the corrected potential one of them has 4 moves, of 0.8, 0.9, 1.1 and 0.8 Å, and advances by (-1.6, -2.8) Å."}, "sites_and_saddles_in_r²SCAN+rVV10": {"lowest site": {"place": "an fcc hollow (above no atom of the second layer)", "nearest_neighbours_A": "1 Mg at 2.90, 2 Mg at 2.91", "height_over_the_clean_slab's_outermost_atom_A": 2.13, "most_displaced_atom_of_the_slab": "Mg, by 0.11 Å", "adatom's_Hirshfeld_moment_muB": 0.0, "change_in_the_work_function_eV": 0.11, "atoms_around_the_adatom_A": "Al 0.00 0.00 0.00; Mg 1.60 0.93 -2.24; Mg -1.64 0.92 -2.22; Mg -0.03 -1.88 -2.22; Mg 3.12 -1.83 -2.08; Mg -0.02 3.62 -2.08; Mg -3.17 -1.83 -2.09"}, "saddle of the hop": {"energy_over_the_lowest_site_eV": 0.02, "place": "0.2 Å from an hcp hollow (above an atom of the second layer)", "nearest_neighbours_A": "1 Mg at 2.87, 1 Mg at 2.89, 1 Mg at 2.97", "height_over_the_clean_slab's_outermost_atom_A": 2.15, "most_displaced_atom_of_the_slab": "Mg, by 0.13 Å", "adatom's_Hirshfeld_moment_muB": 0.0, "change_in_the_work_function_eV": 0.12, "adatom's_rough_share_of_the_motion_along_the_path": 0.8, "atoms_around_the_adatom_A": "Al 0.00 0.00 0.00; Mg 1.60 -0.72 -2.27; Mg -1.67 -0.72 -2.25; Mg -0.04 2.04 -2.16; Mg -0.04 -3.38 -2.08; Mg 3.11 2.02 -2.12"}, "other site 1": {"energy_over_the_lowest_site_eV": 0.004, "place": "a bridge", "nearest_neighbours_A": "2 Mg at 2.83, 1 Mg at 3.17, 1 Mg at 3.35", "height_over_the_clean_slab's_outermost_atom_A": 2.07, "most_displaced_atom_of_the_slab": "Mg, by 0.22 Å", "adatom's_Hirshfeld_moment_muB": 0.0, "change_in_the_work_function_eV": 0.11, "atoms_around_the_adatom_A": "Al 0.00 0.00 0.00; Mg 1.70 0.15 -2.25; Mg -1.70 0.15 -2.26; Mg 0.00 -2.50 -1.96; Mg 0.00 2.76 -1.90; Mg -3.18 -2.62 -2.07; Mg 3.19 -2.62 -2.07"}}, "in_the_other_searches": {"PBEsol": {"lowest site": {"place": "a bridge", "nearest_neighbours_A": "2 Mg at 2.80, 1 Mg at 3.19, 1 Mg at 3.20", "size_of_the_adatom's_moment_muB": 0.0}, "saddle of the easiest hop": {"place": "an hcp hollow (above an atom of the second layer)", "nearest_neighbours_A": "1 Mg at 2.86, 1 Mg at 2.87, 1 Mg at 2.91", "size_of_the_adatom's_moment_muB": 0.0}}, "RPBE": {"lowest site": {"place": "a bridge", "nearest_neighbours_A": "2 Mg at 2.86, 1 Mg at 3.24, 1 Mg at 3.31", "size_of_the_adatom's_moment_muB": 0.0}, "saddle of the easiest hop": {"place": "0.3 Å from an fcc hollow (above no atom of the second layer)", "nearest_neighbours_A": "2 Mg at 2.91, 1 Mg at 3.05", "size_of_the_adatom's_moment_muB": 0.0}}}, "clean_surface": {"work_function_eV": {"r²SCAN+rVV10": 3.96, "PBEsol": 3.86, "RPBE": 3.73}}, "free_atom": {"moment_muB": {"r²SCAN+rVV10": 1.0, "PBEsol": 1.0, "RPBE": 1.0}}, "run_times": ["r²SCAN+rVV10 relaxation of a bulk metal in the DFT code (2 atoms): 15 s on 8 vCPUs (AMD EPYC).", "r²SCAN+rVV10 relaxation of a clean slab (64 atoms): 142 s on 16 vCPUs (AMD EPYC).", "search for sites and paths on the learned potential PET-MAD-S v1.6.0 (65 atoms): 206 s on 8 vCPUs (AMD EPYC).", "r²SCAN+rVV10 single points that steer the search in the DFT code, 2 runs (65 atoms): 12 to 15 s each on one H100.", "search for sites and paths on the learned potential PET-MAD-S v1.6.0, corrected to the DFT points so far, 16 runs (65 atoms): 194 to 416 s each on 8 vCPUs (AMD EPYC, Intel Xeon).", "r²SCAN+rVV10 points that settle a minimum, and its search for lower states, in the DFT code, 3 runs (65 atoms): 26 to 56 s each on one H100.", "r²SCAN+rVV10 points that settle a saddle, and its search for lower states, in the DFT code, 2 runs (65 atoms): 29 to 48 s each on one H100.", "r²SCAN+rVV10 single point of a clean slab, with the search for lower states, in the DFT code (64 atoms): 157 s on 16 vCPUs (AMD EPYC).", "r²SCAN+rVV10 states of a free atom in the DFT code (1 atoms): 222 s on 8 vCPUs (AMD EPYC).", "r²SCAN+rVV10 single points for the adatom's vibrations in the DFT code, 2 runs (65 atoms): 21 to 29 s each on one H100.", "PBEsol relaxation of a bulk metal in the DFT code (2 atoms): 7 s on 8 vCPUs (AMD EPYC).", "PBEsol relaxation of a clean slab, 2 runs (64 atoms): 26 to 138 s each on 16 vCPUs (AMD EPYC, Intel Xeon).", "PBEsol single point of a clean slab, with the search for lower states, in the DFT code (64 atoms): 162 s on 16 vCPUs (Intel Xeon).", "PBEsol states of a free atom in the DFT code (1 atoms): 65 s on 8 vCPUs (AMD EPYC).", "PBEsol points that settle a minimum, and its search for lower states, in the DFT code, 5 runs (65 atoms): 22 to 29 s each on one H100.", "PBEsol points that settle a saddle, and its search for lower states, in the DFT code, 5 runs (65 atoms): 25 to 48 s each on one H100.", "PBEsol single points that steer the search in the DFT code, 4 runs (65 atoms): 8 to 12 s each on one H100.", "RPBE relaxation of a bulk metal in the DFT code (2 atoms): 7 s on 8 vCPUs (AMD EPYC).", "RPBE relaxation of a clean slab, 2 runs (64 atoms): 17 to 274 s each on 16 vCPUs (AMD EPYC, Intel Xeon).", "RPBE single point of a clean slab, with the search for lower states, in the DFT code (64 atoms): 136 s on 16 vCPUs (AMD EPYC).", "RPBE states of a free atom in the DFT code (1 atoms): 41 s on 8 vCPUs (AMD EPYC).", "RPBE points that settle a minimum, and its search for lower states, in the DFT code, 4 runs (65 atoms): 22 to 35 s each on one H100.", "RPBE points that settle a saddle, and its search for lower states, in the DFT code, 4 runs (65 atoms): 26 to 34 s each on one H100.", "RPBE single points that steer the search in the DFT code, 4 runs (65 atoms): 10 to 17 s each on one H100."]}